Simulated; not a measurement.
{"formula": "K2Ni(C4O2S2)2·2H2O", "space_group": "P2_1/c", "property": "effective masses", "method": {"name": "r²SCAN+rVV10 without spin–orbit coupling or phonons, as the bare bands' conductivity masses, averaged over each edge's carriers at 300 K", "program": "The DFT code and BoltzTraP2 26.3.1"}, "notes": ["A carrier's mass is the harmonic mean over directions.", "The distance to the next band is the least at one k-point, among the states within 0.1 eV of the edge.", "A density-of-states mass gives the effective density of states at 300 K, and can lie under the conductivity mass where a band isn't parabolic.", "Values are capped at 50 mₑ. A heavier mass is only rough, and the interpolation's noise can make it far too light.", "Coordinates of k are in the reciprocal axes of the conventional cell.", "The remaining notes are on the crystal's structure and ground state.", "The gap in r²SCAN+rVV10 is typically 20 to 30% too narrow, by our tests."], "caution": "Some of these results are doubtful; see the notes after them.", "values": {"electron_mass_mₑ": 15, "electron_masses_by_direction_mₑ": {"along b": 5.8, "normal to the ab plane": 33, "along a": "over 50"}, "electron_density_of_states_mass_mₑ": 12, "effective_density_of_conduction_states_at_300_K_per_cm3": 1.1e+21, "conduction_bottom_at": "zone-boundary point k = (0.5, 0, 0)", "distance_to_the_next_conduction_band_eV": 0.0, "hole_mass_mₑ": 4.7, "hole_masses_by_direction_mₑ": {"at 8° from [101]": 2.2, "at 26° from [10−1]": 10, "along b": 11}, "hole_density_of_states_mass_mₑ": 4.3, "effective_density_of_valence_states_at_300_K_per_cm3": 2.3e+20, "valence_top_at": "Γ", "distance_to_the_next_valence_band_eV": 0.0}, "structure": {"cell": {"a": 8.065, "b": 15.178, "c": 5.879, "beta": 91.04}, "sites": [["K", "4e", 0.4477, 0.1474, 0.0088], ["Ni", "2a", 0, 0, 0], ["H", "4e", 0.1297, 0.2065, 0.74], ["H", "4e", 0.2286, 0.183, 0.5311], ["C", "4e", 0.221, 0.5145, 0.9122], ["C", "4e", 0.2187, 0.6009, 0.8291], ["C", "4e", 0.3357, 0.537, 0.0996], ["C", "4e", 0.337, 0.6308, 0.0075], ["O", "4e", 0.2362, 0.217, 0.6705], ["O", "4e", 0.4077, 0.0005, 0.7562], ["O", "4e", 0.414, 0.6972, 0.0593], ["S", "4e", 0.1197, 0.0695, 0.2851], ["S", "4e", 0.1101, 0.6294, 0.591]], "relaxed_in": "r²SCAN+rVV10", "starting_structure": "a calculated one from the Open Quantum Materials Database"}, "ground_state": {"method": "r²SCAN+rVV10", "program": "dft", "energy_above_hull_meV_per_atom": 288, "magnetic_order": "none"}, "notes_on_the_results": {"notes": ["Electrons, whose edge lies at the zone-boundary point k = (0.5, 0, 0): 5.84 mₑ along b, 32.7 normal to the ab plane and 190 along a, with a harmonic mean of 14.5. Their density-of-states mass, with all bands and valleys, is 12.1 mₑ. At the edge's own wavevector, the next band lies 0.10 eV higher. Among the states within 0.1 eV of the edge, that vertical distance falls to zero.", "The gap of these bands, 1.32 eV, is well under HSE06's with spin–orbit coupling, 2.63, but HSE06 can overstate the gaps of such compounds, so either may be the nearer."], "on_the_method": {"known_error": "We have no test on bands as narrow as its electrons' and holes', whose masses depend strongly on the functional, and whose real carriers often hop as small polarons."}}, "run_times": {"this_property": ["r²SCAN+rVV10 single point with band energies, 6 runs (50 atoms, 12 k-points): from 10 s (bands at 1 k-point) to 1.9 min (bands at 320 k-points) on 16 vCPUs, summing to 6.0 min.", "BoltzTraP2, band interpolation and Boltzmann transport (50 atoms, 6 bands, 308 irreducible k-points): 3 s on 4 vCPUs (AMD EPYC).", "Together these used 96 vCPU-minutes."]}}